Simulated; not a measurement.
{"formula": "Ba2Pd4PtSb3", "space_group": "P-4m2", "property": "optical response and colour of a metal", "method": {"name": "r²SCAN", "program": "dft", "known_error": "In our tests on 21 metals, its reflectance near 633 nm missed the measured one by 4 percentage points in the median, but by 19 to 28 in copper, TiN and AuAl₂, and in an earlier test by 38 in VN."}, "notes": ["The spectrum is that of independent particles, without local fields or spin–orbit coupling. The free electrons' damping isn't calculated, but taken as 0.1 eV. The transitions between bands are smeared by 0.1 eV, and their lifetimes, which would smooth peaks and dips, are left out.", "A reflectance is a flat surface's at normal incidence, and the colour is that of its mirror reflection in daylight. They and ε are means over polarisations. The film is free-standing and has that mean ε, and the sunlight is AM1.5G. The sphere is far smaller than the wavelength, and a value for a range is a mean over photon energy. The dip is the lowest clear local minimum from 390 to 750 nm, and its place is only rough.", "The lowest plasmon is taken as the first energy at which ε₁ rises through zero with an ε₂ under 2, or under 5 if that zero is sharp. The strongest peak of energy loss can lie far higher. Over 8 eV ε₁ often grazes zero, so the plasmon can be many eV wide, and another zero could have counted. Its energy hasn't been tested against measurement."], "values": {"unscreened_plasma_energy_of_free_electrons_eV": 3.96, "least_unscreened_plasma_energy_over_polarisations_eV": 2.64, "polarisation_of_plasmon_and_onset": "across c", "lowest_plasmon_eV": 11.92, "interband_onset_eV": null, "reflectance_percent": {"450 nm": 33, "550 nm": 50, "633 nm": 47, "650 nm": 47}, "permittivity_at_633_nm": {"ε1": -1.3, "ε2": 12}, "dip_in_reflectance": {"wavelength_nm": 410, "reflectance_percent": 31}, "interband_ε2": {"0.5 eV": 59, "0.75 eV": 27, "1 eV": 16, "1.25 eV": 16, "1.5 eV": 16, "2 eV": 12, "3 eV": 6.8, "5 eV": 6.4}, "plasmonic_quality_−ε1/ε2_at_633_nm": 0.11, "colour_CIELAB": {"L*": 75, "a*": -6, "b*": 16, "C*": 17}, "sunlight_absorbed_by_an_opaque_piece_percent": 46, "daylight_through_a_10_nm_film_percent": 40, "width_of_hyperbolic_range_eV": 0.0, "absorption_of_a_small_sphere_in_water_um2_per_um3": {"400 to 700 nm": 26, "700 to 1350 nm": 8.8}, "mean_interband_ε2_from_800_to_2500_nm": 24}, "structure": {"cell": {"a": 4.68, "c": 10.751}, "sites": [["Ba", "2g", 0, 0.5, 0.2583], ["Pd", "1a", 0, 0, 0], ["Pd", "1b", 0.5, 0.5, 0], ["Pd", "2g", 0, 0.5, 0.6261], ["Pt", "1c", 0.5, 0.5, 0.5], ["Sb", "1d", 0, 0, 0.5], ["Sb", "2g", 0, 0.5, 0.8757]], "relaxed_in": "r²SCAN", "starting_structure": "a calculated one from the Alexandria database"}, "ground_state": {"method": "r²SCAN", "program": "dft", "energy_above_hull_meV_per_atom": 69, "magnetic_order": "none"}, "notes_on_the_results": {"notes": ["The free electrons' plasma energy is 3.96 eV (4.5 across c and 2.6 along c). The plasmon is given for light polarised across c, where the crystal conducts best. That polarisation's ε₁ first rises through zero at 1.92 eV, but with an ε₂ of 10 that is too damped to count as a plasmon. The lowest zero that is sharp, or has little loss, is the plasmon at 11.92 eV. By axis, the lowest plasmons are: none under 8 eV (a zero at 1.92 eV is too damped) across c and 2.72 eV (a zero at 0.30 eV is too damped) along c.", "For light polarised across c, the ε₂ of the transitions between bands is already over 1 at 0.3 eV, the lowest energy that is looked at, so no onset is given. A clear window, in which it stays under 1 just above the plasmon, is looked for only where the plasmon lies under 5 eV.", "At 633 nm, by axis, ε is 0.49 + 11i across c and −4.8 + 15i along c. Depending on the polarisation, it reflects 42% across c and 56% along c, a contrast of 14 points.", "Between 0.5 and 5 eV, a small sphere of it in water absorbs with its most prominent peak at 2.58 eV, where its cross-section for each volume is 39 μm² per μm³ and ε is −2.0 + 4.1i for the polarisation that absorbs most. By 5 eV that cross-section has risen further, to 57. The sphere's plasmon needs ε₁ near −3.5 and a small ε₂.", "From 1.93 eV to 2.15 eV, ε₁ is negative for one polarisation and positive for another, and that is the widest of several such stretches. But to count as hyperbolic it has to be larger in size than ε₂ in both, and no such range is 0.05 eV wide. Within that stretch it comes nearest at 2.04 eV, where ε is 0.92 + 11i across c and −7.0 + 14i along c."]}, "run_times": {"this_property": ["r²SCAN single point with independent-particle optics (10 atoms, 256 k-points, 128-point k-mesh for the optics, 182 bands, k·p interpolation between the k-points): 2.3 min on 4 vCPUs (AMD EPYC)."]}}